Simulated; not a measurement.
{"formula": "Li2Ca2P6O18·8H2O", "space_group": "P-1", "property": "spin–orbit splittings at the band edges", "method": {"name": "r²SCAN with spin–orbit coupling", "program": "dft", "known_error": "In our tests on 11 semiconductors with no atom heavier than tellurium, r²SCAN's split-off energies were typically 5% under the measured ones (in Carrier and Wei, arXiv:cond-mat/0403409), while its gaps are usually too narrow, and its spin splittings have had only one test against measurement (Sakano et al., arXiv:1205.3005)."}, "notes": ["The bands, and so the gap, were made self-consistent with spin–orbit coupling, with no atom moved.", "The crystal has an inversion, which with time reversal keeps every level twofold, so no band's spins are split.", "Coordinates of k are in the reciprocal axes of the conventional cell.", "The remaining notes are on the crystal's structure and ground state.", "The gap in r²SCAN is typically 20 to 30% too narrow, by our tests."], "values": {"r²SCAN_gap_without_the_coupling_eV": 6.12, "r²SCAN_gap_with_the_coupling_eV": 6.12, "valence_top_at": "zone-boundary point k = (0, 0.5, 0)", "conduction_bottom_at": "Γ", "valence_spin_splitting_meV": 0, "valence_spin_splitting_coefficient_α_eV_Å": 0, "conduction_spin_splitting_meV": 0, "conduction_spin_splitting_coefficient_α_eV_Å": 0}, "structure": {"cell": {"a": 7.218, "b": 7.586, "c": 10.172, "alpha": 85.73, "beta": 74.38, "gamma": 78.58}, "sites": [["Li", "1a", 0, 0, 0], ["Li", "1g", 0, 0.5, 0.5], ["Ca", "2i", 0.172, 0.193, 0.2403], ["H", "2i", 0.068, 0.2607, 0.7907], ["H", "2i", 0.0876, 0.6347, 0.0905], ["H", "2i", 0.1529, 0.3439, 0.9778], ["H", "2i", 0.1749, 0.178, 0.5522], ["H", "2i", 0.2981, 0.2957, 0.5956], ["H", "2i", 0.3064, 0.8613, 0.0921], ["H", "2i", 0.3499, 0.3858, 0.988], ["H", "2i", 0.359, 0.9815, 0.9651], ["P", "2i", 0.2554, 0.8041, 0.4857], ["P", "2i", 0.334, 0.8014, 0.7483], ["P", "2i", 0.4097, 0.5475, 0.2687], ["O", "2i", 0.02, 0.2622, 0.8903], ["O", "2i", 0.0997, 0.7042, 0.5627], ["O", "2i", 0.1214, 0.8561, 0.8148], ["O", "2i", 0.1649, 0.2794, 0.6081], ["O", "2i", 0.2045, 0.9711, 0.4075], ["O", "2i", 0.2146, 0.3886, 0.0413], ["O", "2i", 0.2446, 0.4492, 0.3259], ["O", "2i", 0.2672, 0.9827, 0.0553], ["O", "2i", 0.3765, 0.8487, 0.5867], ["O", "2i", 0.3823, 0.5851, 0.7512], ["O", "2i", 0.4164, 0.6566, 0.1407], ["O", "2i", 0.429, 0.667, 0.388], ["O", "2i", 0.4788, 0.8733, 0.7987]], "relaxed_in": "r²SCAN", "starting_structure": "a measured one from the Crystallography Open Database"}, "ground_state": {"method": "r²SCAN", "program": "dft", "energy_above_hull_meV_per_atom": 28, "magnetic_order": "none"}, "notes_on_the_results": {"notes": ["Without the coupling, neither edge is a threefold level that lies clear of the other bands, so no split-off energy is given."]}, "run_times": {"this_property": ["r²SCAN+SOC single point with band energies (52 atoms, 18 k-points, with a search for the band edges over many further k-points): 44 s on 16 vCPUs (AMD EPYC)."]}}